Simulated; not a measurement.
{"film": "amorphous In–Ga oxide (In:Ga = 1:2)", "defect": "one H in an oxygen vacancy", "method": "Plane-wave PAW DFT in VASP 6.6.1, with the potentials In_d, Ga_d_GW, Zn, O and H, at 450 eV, in a periodic amorphous cell of about 72 metal atoms, made self-consistent at the one k-point (¼, ¼, ¼). Each run begins with a rough one in PBEsol, which in a charged cell gives a BRMIX warning, as it starts from neutral atoms. Every run is a single point at a structure that r²SCAN relaxed in our DFT code, in a cell that a learned potential had quenched. A defect's structure is a minimum from a search about one site. It needn't be the lowest there, nor its charge the stable one. The cell has one defect for about 100 O, and a uniform background cancels any charge. Its O are matched to the perfect film's by the least movement, which also names any vacant site, and a distance from the defect is from the nearest of that site and its H. r²SCAN and LAK are meta-GGAs, and HSE06 is a screened hybrid. A quadrupole coupling, as NMR sees it, is C_Q = eQV_zz/h, where V_zz is the largest principal value in size of the electric field gradient at the nucleus, with the atoms at rest and no spin. η is that tensor's asymmetry, from 0 to 1, and near 1 the sign of C_Q means little. Q is 2.85783 for ²H, −25.58 for ¹⁷O, 772 for ¹¹⁵In, 107 for ⁷¹Ga and 122 for ⁶⁷Zn, in mb (Pyykkö, Mol. Phys. 116, 1328, 2018), the last good to 8%. The cores are frozen, so their polarisation is left out. The atoms described are any H, any hydroxyl's O, the nearest metal to any H on metal and, where electrons are trapped, the nearby metal or pair of metals whose spheres gain most s electrons in r²SCAN. Beside an H, those must also match the metals that hold the electrons in our DFT code. If that leaves no O or no metal, the most changed one is added, which is that within 4 Å whose 1s level the defect moves most, up or down. In, Ga and Zn count as bonded to O within 2.65, 2.35 and 2.5 Å, and to H within 2.45, 2.2 and 2.25, and H to O within 1.3.", "film's_making": "The film is modelled by 8 cubic, periodic and stoichiometric cells of 180 atoms, with no surface and no hydrogen of their own. A learned potential cooled each from a melt, at 10 K/ps from 1,900 to 700 K, at no pressure. r²SCAN relaxed the cells to zero pressure, though a cube keeps a shear stress of about 1 GPa, and aged them: it put a vacancy (neutral, and +2) or a proton at each O, or a hydride beside each metal atom, relaxed, undid that and relaxed again, and kept any form that was over 0.04 eV lower with no O–O or metal–metal bond. A wider search can still find lower ones. A sputtered or ALD film isn't made so, and its structure may differ.", "known_errors": "Against PySCF's r²SCAN with all electrons in 11 small molecules, the gradients at In, Ga and Zn were on average 10 to 12% too small with the usual potentials, and 2 to 4% with semicore ones, which free the next s and p shells. With either they were about 4% too small at O, and 3% too large at H. In four cells of amorphous InGaZnO₄, semicore potentials raised In's by 10%, Ga's by 9% and Zn's by 4%. No value here is corrected for that. In five defects' cells with the usual potentials, a cutoff of 600 eV or four k-points moved an element's in r²SCAN by under 1% on average. No larger cell was tried, and no second code has repeated a film.", "lab_check": "Against seven measured couplings of Zn, Ga and O in crystalline oxides and hydroxides, r²SCAN's median miss was 20%, which misses our bar of 15%, LAK's 20% and HSE06's 18%. r²SCAN's were 20 to 26% too small at three Ga, 43% at the one Zn, and up to 17% too large at three O. With semicore potentials, which we tried afterwards, its median miss was 18%. We found none at In or H, or in a film.", "series": "Quadrupole couplings: single H atoms in oxygen vacancies in amorphous In–Ga oxide (In:Ga = 1:2)", "cell": {"name": "cell 4, site 93", "atoms_with_no_defect": "In24 Ga48 O108", "side_Å": 13.1, "film's_density_g/cm³": 5.82}, "charge": "+1", "hydrogen_is": "H on metal", "metals_about_the_vacant_site_in_the_perfect_film": "InGa3", "atoms_within_4_Å_of_the_defect_or_described_below,_by_their_numbers_in_this_cell,_xyz_in_Å": "the vacant site: -0.10 -0.84 0.03; H 179: 0.00 0.00 0.00; Ga 54: -0.55 0.12 1.61; O 141: 0.27 -2.37 -0.89; Ga 43: 1.00 -0.69 -1.47; Ga 56: 0.76 -2.67 0.93; In 6: -2.02 -0.55 -1.14; O 78: -0.10 -1.61 2.20; O 110: -2.26 -0.06 0.89; O 134: -0.44 0.01 -2.44; O 89: 2.45 0.20 -0.75; O 106: 1.09 0.84 2.19; O 105: -1.37 2.22 -1.20; O 161: 2.42 -1.97 1.07; O 169: -2.46 -2.62 -1.40; In 1: 3.00 0.29 1.34; O 156: -0.48 3.02 1.35; Ga 55: -0.02 3.33 -0.41; Ga 35: -0.86 -3.48 -1.93; Ga 33: -0.20 1.85 -2.86; O 93: 1.10 2.77 -1.88; O 75: -2.59 -3.08 1.51; O 132: -1.05 1.07 3.35; O 155: 1.89 -1.25 -3.07; O 76: 0.12 -4.37 1.14; Ga 58: 0.20 2.44 2.96", "about_this_form": ["The perfect film here is a lower form of the cell, to which the search for this defect led."], "nuclei": [{"nucleus": "²H of atom 179", "is": "an H on metal", "neighbours_(and_how_many_O_each_metal_has)": "Ga at 1.70 Å (4 O), Ga at 1.90 Å (4 O), In at 2.38 Å (4 O); nearest O at 2.43 and 2.48 Å", "C_Q_MHz": {"r²SCAN": 0.066, "LAK": 0.068, "HSE06": 0.069}, "η": {"r²SCAN": 0.19, "LAK": 0.19, "HSE06": 0.17}}, {"nucleus": "¹⁷O of atom 141", "is": "the most changed O within 4 Å", "neighbours_(and_how_many_O_each_metal_has)": "Ga at 1.89 Å (4 O), Ga at 1.91 Å (4 O), Ga at 1.92 Å (4 O)", "from_the_defect_Å": 1.83, "in_the_perfect_film": "Ga at 1.84 Å (4 O), Ga at 1.97 Å (5 O), Ga at 2.03 Å (5 O)", "moved_from_there_Å": 0.69, "in_the_perfect_film_in_r²SCAN": {"C_Q_MHz": 4.46, "η": 0.75}, "C_Q_MHz": {"r²SCAN": 5.14, "LAK": 4.77, "HSE06": 5.35}, "η": {"r²SCAN": 0.45, "LAK": 0.46, "HSE06": 0.44}}, {"nucleus": "⁷¹Ga of atom 54", "is": "the nearest metal to an H on metal", "neighbours": "O at 1.86, 1.88, 1.89 and 2.05 Å; H at 1.70 Å; nearest metal Ga at 2.78 Å", "from_the_defect_Å": 1.7, "in_the_perfect_film": "O at 1.85, 1.85, 1.89, 1.94 and 2.08 Å; nearest metal Ga at 2.79 Å", "moved_from_there_Å": 0.08, "in_the_perfect_film_in_r²SCAN": {"C_Q_MHz": -19.7, "η": 0.3}, "C_Q_MHz": {"r²SCAN": -21.3, "LAK": -21.5, "HSE06": -22.3}, "η": {"r²SCAN": 0.31, "LAK": 0.31, "HSE06": 0.29}}], "other_atoms_within_4_Å": {"columns": "the atom (and its neighbours), its distance from the defect in Å, C_Q in MHz in the perfect film in r²SCAN, the same here in r²SCAN, LAK and HSE06, and η here in r²SCAN", "rows": ["Ga 43 (4 O and 1 H, was 5 O) 1.87 9.9 -16.8 -17.0 -17.7 0.47", "Ga 56 (4 O, was 5 O) 2.22 -14.0 -19.9 -20.0 -20.7 0.94", "In 6 (4 O and 1 H, was 5 O) 2.26 -252 125 124 130 0.88", "O 78 (In2Ga2) 2.30 1.72 -2.60 -2.50 -2.67 0.77", "O 110 (InGa2) 2.43 5.05 5.52 5.15 5.73 0.22", "O 134 (InGa2) 2.48 4.97 5.49 5.23 5.62 0.50", "O 89 (In2Ga) 2.57 -3.82 -4.05 -3.90 -4.17 0.71", "O 106 (In2Ga2, was InGa2) 2.58 4.61 -1.24 -1.12 -1.35 0.62", "O 105 (Ga3) 2.87 -4.51 -4.88 -4.65 -5.01 0.70", "O 161 (InGa2) 2.96 4.18 4.57 4.32 4.73 0.90", "O 169 (InGa2) 3.28 4.97 5.28 5.00 5.45 0.17", "In 1 (6 O) 3.30 -109 -137 -137 -145 0.47", "O 156 (Ga3) 3.34 3.84 4.54 4.26 4.72 0.51", "Ga 55 (5 O) 3.36 15.8 14.6 14.6 14.9 0.68", "Ga 35 (4 O) 3.38 14.1 16.3 16.2 16.9 0.60", "Ga 33 (5 O) 3.41 18.4 -18.9 -19.1 -19.5 0.84", "O 93 (Ga3) 3.52 -3.55 -3.35 -3.13 -3.51 0.92", "O 75 (In3) 3.66 4.16 4.42 4.07 4.65 0.65", "O 132 (Ga3) 3.67 3.26 4.44 4.19 4.60 0.57", "O 155 (In2Ga2) 3.71 -2.37 -2.61 -2.45 -2.72 0.64", "O 76 (InGa2) 3.71 5.76 5.06 4.69 5.27 0.71", "Ga 58 (5 O) 3.84 17.5 16.7 16.8 17.4 0.91"]}, "run_times": ["r²SCAN ground state, with core levels and field gradients, in VASP, 2 runs (180 atoms): 602 to 741 s each on 16 vCPUs (AMD EPYC).", "LAK ground state, with core levels and field gradients, in VASP (180 atoms): 731 s on 16 vCPUs (Intel Xeon).", "HSE06 ground state, with core levels and field gradients, in VASP (180 atoms): 3,701 s on 16 vCPUs (AMD EPYC)."]}